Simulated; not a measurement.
{"formula": "PuWN3", "space_group": "R3c", "property": "Bader charges", "method": {"name": "r²SCAN, with Bader's analysis of the density", "program": "our DFT code", "known_error": "In our tests on over 100 crystals, our DFT code's and VASP's mean charges of an element differed by 0.01 e in the median, and by about 0.3 e at most, in perchlorates, where our DFT code's match a calculation with all the electrons."}, "notes": ["A Bader charge is not an oxidation state: in a salt it's usually smaller, and in an alloy it also counts how the atoms share the space.", "Our own script averages the atoms' charges, and gives any maximum of the density on a bond between two like atoms of a non-metal or metalloid to those atoms.", "Electrons between the atoms, as in an electride, count as an atom's unless the density has a maximum there.", "The values leave out spin–orbit coupling.", "The remaining notes are on the crystal's structure and ground state.", "A partly filled 5f shell has several states in r²SCAN, and a calculation can end in one that is up to 0.1 eV per atom above the lowest, with another gap and another ranking of the magnetic orders. In our tests, r²SCAN's volumes for metals with moments on plutonium ran from 6% too small to 10% too large.", "The ground state's moments on plutonium are the spins alone, without the orbital moments that spin–orbit coupling brings. The real moments on plutonium, and their order, may be quite different, and in many such metals they vanish.", "DFT can miss strong correlation in the 5f bands of plutonium, so the real states at the Fermi level may be quite different.", "r²SCAN can give a metal moments that are too large, or that the real one lacks, and can choose the wrong order."], "caution": "The crystal's structure or ground state is in some doubt; see the notes after the results.", "values": {"mean_charges_e": {"Pu": 1.99, "W": 2.56, "N": -1.52}, "mean_basin_volumes_Å3": {"Pu": 17.3, "W": 9.7, "N": 11.9}}, "structure": {"cell": {"a": 5.603, "c": 13.834}, "sites": [["Pu", "6a", 0, 0, 0], ["W", "6a", 0, 0, 0.2404], ["N", "18b", 0.1013, 0.3377, 0.3042]], "relaxed_in": "r²SCAN", "starting_structure": "a calculated one, made by putting other elements into a structure from the Materials Project or the Crystallography Open Database and relaxing it with the learned potential PET-OMat"}, "ground_state": {"method": "r²SCAN", "program": "our DFT code", "energy_above_hull_meV_per_atom": 19, "magnetic_order": "ferromagnetic", "kind_of_order_is_decided_in_this_method": false}, "notes_on_the_results": {"notes": ["The remaining notes are on the crystal's structure and ground state.", "The crystal lies 19 meV per atom above another structure of this formula, one from Alexandria in space group Ama2.", "The magnetic order is undecided, since an order that lay near or below parallel spins in rougher runs has no final run on this structure.", "A distortion to a lower symmetry strains the crystal by up to 2.8% and shifts atoms by up to 0.09 Å, which is averaged out in the structure that is given.", "The ground state's bands, in r²SCAN, touch or overlap only slightly, and that functional can close a real gap.", "Spin–orbit coupling takes the ground state's density of states at the Fermi level from 0.04 to 0.00 per eV per atom."]}, "run_times": {"this_property": ["Our DFT code, r²SCAN single point with Bader charges (20 atoms, 360 k-points, spin-polarised): 3.0 min on 16 vCPUs (Intel Xeon)."]}}